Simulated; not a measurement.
{"formula": "Nd3BeCrS7", "space_group": "P6_3", "property": "surface energy and band edges", "of": {"face": "(1 0 -1 1)", "terminations": ["S, with half a plane of S at 0.23 Å and Cr at 0.78 Å beneath it as cut", "BeS, with half a plane of S at 0.25 Å, S at 0.37 Å and Nd at 0.73 Å beneath it as cut"]}, "method": {"name": "r²SCAN on a slab", "program": "our DFT code"}, "notes": ["The cut isn't flat, but goes round some atoms.", "The slab's two sides differ, so its energy and stress are their means, and any pair of numbers is in the order of the terminations.", "The slab is bare and stoichiometric. A learned potential (PET-OMat) chose its cut.", "The remaining notes are on the crystal's structure and ground state.", "Nd is calculated as trivalent, with its 4f electrons held in the core, so their moment and levels are left out. Its PAW file is pslibrary's, regenerated with an added f projector that was set by agreement with VASP.", "r²SCAN can choose the wrong magnetic order, or give one to a crystal that really has none."], "caution": "Some of these results are doubtful; see the notes after them.", "values": {"mean_surface_energy_J_per_m2": null, "ionisation_energy_eV": null, "electron_affinity_eV": null}, "structure": {"cell": {"a": 9.897, "c": 6.065}, "sites": [["Nd", "6c", 0.1518, 0.3926, 0], ["Be", "2b", "1/3", "2/3", 0.4134], ["Cr", "2a", 0, 0, 0.3169], ["S", "2b", "1/3", "2/3", 0.76], ["S", "6c", 0.0873, 0.22, 0.5725], ["S", "6c", 0.1056, 0.5823, 0.2858]], "relaxed_in": "r²SCAN", "starting_structure": "a calculated one from the Materials Project", "slab": {"atoms": 120, "thickness_A": 24.8, "surface_cell": {"a": 9.9, "b": 11.61, "gamma": 64.8}}}, "ground_state": {"method": "r²SCAN", "program": "our DFT code", "energy_above_hull_meV_per_atom": 32, "magnetic_order_without_4f_moments": "antiferromagnetic"}, "notes_on_the_results": {"notes": ["As cut, the slab has an electric field inside, from a polar cut or from charge that passes between its sides, and it wasn't relaxed. Another termination of this face needn't have one. Such a field tilts a slab's levels, and makes its energy depend on its thickness. So its figures are unreliable, and none is given as a value.", "The cut breaks 7.7 Nd–S (2.96 to 3.00 Å), 2.9 Cr–S (2.41 to 2.45 Å) and 1.9 Be–S (2.10 Å) bonds per nm², besides 1.0 Cr–Cr (3.03 Å) contacts, for the two new faces together.", "The remaining notes are on the crystal's structure and ground state.", "Without a U, the gap in r²SCAN of a compound with moments on an open d shell can be several times too narrow."], "on_the_method": {"known_error": "None applies, since it gives no value."}}, "run_times": {"this_property": ["The learned potential PET-OMat, first guess at the structure, which DFT may not use (24 atoms): 9 s on 4 vCPUs (AMD EPYC).", "The learned potential PET-OMat, screening and relaxations of candidate slabs, 6 runs: from 55 s (at most 96 atoms, 1 face) to 6.8 min (at most 96 atoms, 13 faces) on 16 vCPUs, summing to 16 min.", "Our DFT code, r²SCAN single point, 19 runs (spin-polarised): from 13 s (24 atoms, 36 k-points) to 6.5 min (120 atoms, 9 k-points, cell with vacuum) on 16 vCPUs (AMD EPYC), summing to 40 min.", "Our DFT code, r²SCAN single point (120 atoms, 25 k-points, spin-polarised, cell with vacuum): 13 min on 32 vCPUs (AMD EPYC).", "Our DFT code, r²SCAN relaxation in a fixed cell, 4 runs (spin-polarised, cell with vacuum): from 62 s (48 atoms, 6 k-points, 6 steps) to 4.0 min (120 atoms, 4 k-points, 6 steps) on 16 vCPUs (AMD EPYC), summing to 10 min.", "Our DFT code, r²SCAN single point with band energies, 3 runs (spin-polarised): from 12 s (24 atoms, 36 k-points, bands at 1 k-point) to 7.4 min (120 atoms, 9 k-points, bands at 14 k-points, cell with vacuum) on 16 vCPUs (AMD EPYC), summing to 11 min.", "Our DFT code, HSE06 single point with band energies (24 atoms, 36 k-points, bands at 1 k-point, spin-polarised): 12 min on 16 vCPUs (AMD EPYC).", "Our DFT code, HSE06 single point (48 atoms, 4 k-points, spin-polarised, cell with vacuum): 58 min on 16 vCPUs (AMD EPYC).", "Our DFT code, HSE06 single point (72 atoms, 4 k-points, spin-polarised, cell with vacuum): 62 min on 32 vCPUs (AMD EPYC).", "Together these used 79 vCPU-hours.", "These runs were for 5 cuts of its faces together."]}}